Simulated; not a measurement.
{"formula": "Sr2Pd3AuBi4", "space_group": "P-4m2", "property": "optical response and colour of a metal", "method": {"name": "r²SCAN+rVV10", "program": "dft", "known_error": "In our tests on 21 metals, its reflectance near 633 nm missed the measured one by 4 percentage points in the median, but by 19 to 28 in copper, TiN and AuAl₂, and in an earlier test by 38 in VN."}, "notes": ["The spectrum is that of independent particles, without local fields or spin–orbit coupling. The free electrons' damping isn't calculated, but taken as 0.1 eV. The transitions between bands are smeared by 0.1 eV, and their lifetimes, which would smooth peaks and dips, are left out.", "A reflectance is a flat surface's at normal incidence, and the colour is that of its mirror reflection in daylight. They and ε are means over polarisations. The film is free-standing and has that mean ε, and the sunlight is AM1.5G. The sphere is far smaller than the wavelength, and a value for a range is a mean over photon energy.", "The lowest plasmon is taken as the first energy at which ε₁ rises through zero with an ε₂ under 2, or under 5 if that zero is sharp. The strongest peak of energy loss can lie far higher. Over 8 eV ε₁ often grazes zero, so the plasmon can be many eV wide, and another zero could have counted. Its energy hasn't been tested against measurement."], "structure": {"cell": {"a": 4.827, "c": 11.018}, "sites": [["Sr", "2g", 0, 0.5, 0.2367], ["Pd", "1a", 0, 0, 0], ["Pd", "2g", 0, 0.5, 0.6247], ["Au", "1b", 0.5, 0.5, 0], ["Bi", "1c", 0.5, 0.5, 0.5], ["Bi", "1d", 0, 0, 0.5], ["Bi", "2g", 0, 0.5, 0.8675]], "relaxed_in": "r²SCAN+rVV10", "starting_structure": "a calculated one from the Alexandria database"}, "values": {"unscreened_plasma_energy_of_free_electrons_eV": 4.0, "least_unscreened_plasma_energy_over_polarisations_eV": 3.15, "polarisation_of_plasmon_and_onset": "across c", "lowest_plasmon_eV": 10.94, "interband_onset_eV": null, "reflectance_percent": {"450 nm": 41, "550 nm": 42, "633 nm": 51, "650 nm": 53}, "permittivity_at_633_nm": {"ε1": -3.6, "ε2": 10}, "interband_ε2": {"0.5 eV": 64, "0.75 eV": 49, "1 eV": 30, "1.25 eV": 27, "1.5 eV": 15, "2 eV": 9.8, "3 eV": 8.8, "5 eV": 6.6}, "plasmonic_quality_−ε1/ε2_at_633_nm": 0.36, "colour_CIELAB": {"L*": 72, "a*": 6, "b*": 4, "C*": 7}, "sunlight_absorbed_by_an_opaque_piece_percent": 42, "daylight_through_a_10_nm_film_percent": 42, "width_of_hyperbolic_range_eV": 0.0, "absorption_of_a_small_sphere_in_water_um2_per_um3": {"400 to 700 nm": 24, "700 to 1350 nm": 6.5}, "mean_interband_ε2_from_800_to_2500_nm": 36}, "ground_state": {"method": "r²SCAN+rVV10", "program": "dft", "energy_above_hull_meV_per_atom": 41, "magnetic_order": "none"}, "notes_on_the_results": {"notes": ["The free electrons' plasma energy is 4.00 eV (4.4 across c and 3.1 along c). The plasmon is given for light polarised across c, where the crystal conducts best. That polarisation's ε₁ first rises through zero at 3.22 eV, but with an ε₂ of 7.8 that is too damped to count as a plasmon. The lowest zero that is sharp, or has little loss, is the plasmon at 10.94 eV.", "For light polarised across c, the ε₂ of the transitions between bands is already over 1 at 0.3 eV, the lowest energy that is looked at, so no onset is given. A clear window, in which it stays under 1 just above the plasmon, is looked for only where the plasmon lies under 5 eV.", "The absorption of a small sphere of it in water has no strong, clear peak between 0.5 and 5 eV, but rises to 74 μm² per μm³ by 5 eV. The sphere's plasmon needs ε₁ near −3.5 and a small ε₂.", "From 2.28 eV to 3.21 eV, ε₁ is negative for one polarisation and positive for another, and that is the widest of several such stretches. But to count as hyperbolic it has to be larger in size than ε₂ in both, and no such range is 0.05 eV wide. Within that stretch it comes nearest at 2.72 eV, where ε is −1.4 + 10i across c and 3.1 + 8.4i along c."]}, "run_times": {"this_property": ["r²SCAN+rVV10 single point with independent-particle optics (10 atoms, 256 k-points, 128-point k-mesh for the optics, 174 bands, k·p interpolation between the k-points): 2.2 min on 4 vCPUs (AMD EPYC)."]}}